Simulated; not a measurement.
{"material": "Hf0.5Zr0.5O2 with Ca on 6.25% of the cation sites and W on 6.25% of the cation sites, stress-free", "series": ["Hf0.5Zr0.5O2 with 2 X on cation sites and 2 W on cation sites, in a cell of 32 formula units, stress-free: the element X changes", "Hf0.5Zr0.5O2 with n Ca on cation sites and n W on cation sites, in a cell of 32 formula units, stress-free: the number n changes", "Fluorite oxides with 2 Ca on cation sites and 2 W on cation sites, in a cell of 32 formula units, stress-free: the host changes"], "method": "Plane-wave PAW DFT in our DFT code, with static nuclei, in a neutral periodic cell of 32 formula units, Hf14Zr14Ca2W2O64. Structures were searched with the learned potential PET-MAD, which also proposed the steps, and relaxed on r²SCAN+rVV10's forces at the k-point (¼, ¼, ¼). Values in r²SCAN, PBEsol and LDA are each relaxed again in that functional, on its own lattice, and HSE06's are single points on the r²SCAN+rVV10 structures. Energies, gaps and charges are taken on four k-points that include Γ, after a search for lower electronic states, which also tries spin in the main method, and in the others if the gap is narrow. A gap is between the last filled and the first empty level there, a defect's included. The smooth cutoff is centred at 570 eV, or 510 eV in HSE06. The cell's edges are free and its angles held, but for the monoclinic phase's own. The polar phase's long axis is a, its polar and spacer layers alternate along b, and its polar axis is c. Space groups are those of the pure oxides. Each phase was tested for a plateau by relaxing its atoms further, towards 0.001 eV/Å, and then its cell if they moved, and any fall of over 0.5 meV per formula unit was kept. The cations are in one fixed quasi-random arrangement. Coordinations are Hoppe's effective ones, with their weighted bond lengths. The search for the tetragonal phase leans against forms in which Hf and Zr lose their eighth bond, and of two searches for a sevenfold phase, one that keeps it whole is preferred to one that half collapses. Two cells' levels are lined up by the mean electrostatic potential at their O atoms. There is no vibrational, surface or interface energy.", "known_errors": ["The checks against measurements give mean differences, for r²SCAN+rVV10 unless another method is named. Our marks were set beforehand. A value's is in brackets, and changes between compositions or stresses have to be within 50% of their size, with 80% going the right way.", "The polar phase's lattice constants, against measured ones of HfO2 with Ce, Y or Zr and of ZrO2: 0.6% off on 16 values (mark 1%). This met our marks.", "The HSE06 gap, against a film of Hf0.5Zr0.5O2: 6% too high on 1 value (mark 10%). This met our marks.", "The tetragonal phase's energy over the monoclinic's at 0 K, against the heats of that change in hot HfO2 and ZrO2: 28% too high on 2 values (mark 30%); the change is 98% off. This missed our marks.", "Whether the dopants with which one lab found a high remanent polarisation (Y, La, Sr, Ba, Nd, Sm and Er) favour polar over monoclinic HfO2, at 6.25%, more than those with a low one (Al, Ga, In, Mg, Co and Ni): 42 of 42 pairs go the right way. This met our marks. The order within either group wasn't tested.", "Which way HfO2's phases move with more Y, Sr, Ba, Mg or Ce, against experiment: 5 of 6 go the right way. This met our marks. The wrong one is Mg's.", "Other dopants weren't checked, nor the effects of vacancies or strain.", "VASP's r²SCAN+rVV10 differs by 6% on 23 energies (of 36 meV per formula unit on average).", "In undoped crystals, on 33 energies (of 47 meV per formula unit on average), the differences from the RPA are 6% for r²SCAN+rVV10, 33% for r²SCAN, 13% for PBEsol, 35% for LDA and 50% for HSE06.", "A doped cell's stress-free phases are searched twice, the second time harder. So a lower form may remain.", "Another quasi-random arrangement of the dopants changed 84 energies between phases by 24% on average, and 28 meV per formula unit at most."], "doubts": ["Some of these results are doubtful; see the notes after them."], "energy_over_the_polar_phase_meV_per_formula_unit": {"monoclinic (P2₁/c)": {"r²SCAN+rVV10": -27.4, "r²SCAN": -43.1, "PBEsol": -45.1, "LDA": -33.5, "HSE06": -52.4, "methods_agree_on_the_sign": "yes"}, "antipolar orthorhombic (Pbca)": {"r²SCAN+rVV10": -15.3, "r²SCAN": -10.9, "PBEsol": -12.5, "LDA": -14.7, "HSE06": -8.1, "methods_agree_on_the_sign": "yes"}, "tetragonal (P4₂/nmc)": {"r²SCAN+rVV10": 7.6, "r²SCAN": 4.6, "PBEsol": 10.1, "LDA": 6.5, "HSE06": 0.5, "methods_agree_on_the_sign": "too close to tell"}}, "lowest_of_these": {"r²SCAN+rVV10": "monoclinic", "r²SCAN": "monoclinic", "PBEsol": "monoclinic", "LDA": "monoclinic", "HSE06": "monoclinic"}, "r²SCAN+rVV10_over_the_polar_phase_in_two_other_quasi_random_arrangements_searched_once_meV_per_formula_unit": [{"monoclinic": -39.5, "antipolar": -15.9, "tetragonal": -20.0}, {"monoclinic": -23.0, "antipolar": -17.6, "tetragonal": 14.3}], "changes": {"from": "Hf0.5Zr0.5O2, stress-free", "the monoclinic (P2₁/c) phase's energy over the polar phase's, in meV per formula unit": {"r²SCAN+rVV10": 11.5, "r²SCAN": 12.6, "PBEsol": 11.3, "LDA": 10.7, "HSE06": 13.2, "methods_agree_on_the_sign": "yes"}, "the antipolar orthorhombic (Pbca) phase's energy over the polar phase's, in meV per formula unit": {"r²SCAN+rVV10": 1.5, "r²SCAN": 2.1, "PBEsol": 1.5, "LDA": 1.2, "HSE06": 2.4, "methods_agree_on_the_sign": "too close to tell"}, "the tetragonal (P4₂/nmc) phase's energy over the polar phase's, in meV per formula unit": {"r²SCAN+rVV10": -46.3, "r²SCAN": -51.8, "PBEsol": -40.4, "LDA": -32.7, "HSE06": -53.7, "methods_agree_on_the_sign": "yes"}, "the polar phase's gap, in eV": {"r²SCAN+rVV10": -1.64, "r²SCAN": -1.61, "PBEsol": -1.45, "LDA": -1.51, "HSE06": -1.73, "methods_agree_on_the_sign": "yes"}, "the polar phase's last filled and first empty levels, in eV": {"HSE06": [0.11, -1.61]}}, "phases": {"polar orthorhombic (Pca2₁)": {"search": "PET-MAD relaxed 51 starts, of which 51 kept this phase, and r²SCAN+rVV10 refined 2.", "r²SCAN+rVV10": {"a_b_c_A": [5.253, 5.047, 5.074], "volume_per_cation_site_A3": 33.63, "by_element": {"Ca": {"coordination": 6.7, "bond_A": 2.295, "bader_charge_e": 1.58}, "Hf": {"coordination": 6.6, "bond_A": 2.128, "bader_charge_e": 2.73}, "Zr": {"coordination": 6.6, "bond_A": 2.142, "bader_charge_e": 2.69}, "W": {"coordination": 6.3, "bond_A": 1.97, "bader_charge_e": 3.13}, "O": {"coordination": 3.3, "bond_A": 2.121, "bader_charge_e": -1.33}}, "mean_anion_shifts_from_fluorite_A": {"tetragonal_along_a": 0.353, "polar_along_c": 0.281, "antipolar_along_c": 0.277}, "rms_shift_from_the_pure_phase_A": 0.1}, "r²SCAN": {"a_b_c_A": [5.271, 5.06, 5.089]}, "PBEsol": {"a_b_c_A": [5.244, 5.043, 5.068]}, "LDA": {"a_b_c_A": [5.197, 5.003, 5.024]}, "gap_eV": {"r²SCAN+rVV10": 2.94, "r²SCAN": 2.97, "PBEsol": 2.58, "LDA": 2.54, "HSE06": 3.99}}, "monoclinic (P2₁/c)": {"search": "PET-MAD relaxed 51 starts, of which 51 kept this phase, and r²SCAN+rVV10 refined 2.", "r²SCAN+rVV10": {"a_b_c_A": [5.27, 5.116, 5.213], "angles_deg": [90.0, 90.0, 99.1], "volume_per_cation_site_A3": 34.7, "by_element": {"Ca": {"coordination": 6.7, "bond_A": 2.283, "bader_charge_e": 1.57}, "Hf": {"coordination": 6.6, "bond_A": 2.125, "bader_charge_e": 2.72}, "Zr": {"coordination": 6.6, "bond_A": 2.138, "bader_charge_e": 2.68}, "W": {"coordination": 6.3, "bond_A": 1.972, "bader_charge_e": 3.14}, "O": {"coordination": 3.3, "bond_A": 2.122, "bader_charge_e": -1.33}}}, "r²SCAN": {"a_b_c_A": [5.315, 5.142, 5.206], "angles_deg": [90.0, 90.0, 99.4]}, "PBEsol": {"a_b_c_A": [5.282, 5.121, 5.198], "angles_deg": [90.0, 90.0, 99.6]}, "LDA": {"a_b_c_A": [5.221, 5.074, 5.166], "angles_deg": [90.0, 90.0, 99.5]}, "gap_eV": {"r²SCAN+rVV10": 2.86, "r²SCAN": 2.85, "PBEsol": 2.48, "LDA": 2.48, "HSE06": 3.89}, "last_filled_and_first_empty_levels'_shifts_from_the_polar_phase_eV": {"HSE06": [0.01, -0.1]}}, "antipolar orthorhombic (Pbca)": {"search": "PET-MAD relaxed 51 starts, of which 51 kept this phase, and r²SCAN+rVV10 refined 2.", "r²SCAN+rVV10": {"a_b_c_A": [5.236, 5.02, 5.077], "volume_per_cation_site_A3": 33.36, "by_element": {"Ca": {"coordination": 6.8, "bond_A": 2.3, "bader_charge_e": 1.58}, "Hf": {"coordination": 6.7, "bond_A": 2.132, "bader_charge_e": 2.73}, "Zr": {"coordination": 6.7, "bond_A": 2.143, "bader_charge_e": 2.69}, "W": {"coordination": 6.6, "bond_A": 1.982, "bader_charge_e": 3.15}, "O": {"coordination": 3.3, "bond_A": 2.124, "bader_charge_e": -1.33}}}, "r²SCAN": {"a_b_c_A": [5.246, 5.034, 5.092]}, "PBEsol": {"a_b_c_A": [5.23, 5.015, 5.071]}, "LDA": {"a_b_c_A": [5.189, 4.974, 5.026]}, "gap_eV": {"r²SCAN+rVV10": 2.89, "r²SCAN": 2.9, "PBEsol": 2.54, "LDA": 2.52, "HSE06": 3.95}, "last_filled_and_first_empty_levels'_shifts_from_the_polar_phase_eV": {"HSE06": [-0.04, -0.09]}}, "tetragonal (P4₂/nmc)": {"search": "PET-MAD relaxed 51 starts, of which 51 kept this phase, and r²SCAN+rVV10 refined 5.", "r²SCAN+rVV10": {"a_b_c_A": [5.231, 5.088, 5.08], "volume_per_cation_site_A3": 33.81, "by_element": {"Ca": {"coordination": 7.5, "bond_A": 2.354, "bader_charge_e": 1.6}, "Hf": {"coordination": 6.4, "bond_A": 2.128, "bader_charge_e": 2.73}, "Zr": {"coordination": 6.5, "bond_A": 2.145, "bader_charge_e": 2.7}, "W": {"coordination": 4.9, "bond_A": 1.87, "bader_charge_e": 3.13}, "O": {"coordination": 3.1, "bond_A": 2.11, "bader_charge_e": -1.34}}, "rms_shift_from_the_pure_phase_A": 0.25, "share_of_Hf_and_Zr_with_eight_bonds_of_those_that_vacancies_allow": 0.57}, "r²SCAN": {"a_b_c_A": [5.268, 5.096, 5.094]}, "PBEsol": {"a_b_c_A": [5.219, 5.082, 5.075]}, "LDA": {"a_b_c_A": [5.118, 5.06, 5.035]}, "gap_eV": {"r²SCAN+rVV10": 3.23, "r²SCAN": 3.3, "PBEsol": 2.85, "LDA": 2.69, "HSE06": 4.3}, "last_filled_and_first_empty_levels'_shifts_from_the_polar_phase_eV": {"HSE06": [-0.09, 0.22]}}, "non-polar orthorhombic (Pbcn)": {"search": "PET-MAD relaxed 51 starts, of which 51 kept this phase, and r²SCAN+rVV10 refined 4.", "not_found": "In r²SCAN+rVV10 it relaxed to a structure nearer to the polar phase. It ended 0.10 Å rms from the pure polar phase, with 0 atoms over 0.7 Å from its sites, and 5% of the way to another variant of it. That end lies at +0.0 meV per formula unit from the polar phase."}}, "r²SCAN+rVV10_structure_of_the_polar_phase": {"cell_A": [[10.505, 0.0, 0.0], [0.0, 10.095, 0.0], [0.0, 0.0, 10.148]], "fractional_positions": {"Ca": "0.0130 0.0086 0.0023; 0.5147 0.5025 0.4999", "Hf": "0.0183 0.0097 0.4995; 0.9856 0.2385 0.7486; 0.0144 0.5090 0.5010; 0.9827 0.7447 0.2553; 0.2695 0.2387 0.4965; 0.2640 0.7439 0.5030; 0.4889 0.2419 0.2546; 0.4844 0.2394 0.7506; 0.5162 0.5061 0.9997; 0.4872 0.7404 0.2495; 0.7386 0.0110 0.7552; 0.7675 0.2433 0.0021; 0.7677 0.2407 0.5020; 0.7693 0.7449 0.0004", "Zr": "0.9844 0.2413 0.2511; 0.0109 0.5081 0.0006; 0.9797 0.7434 0.7521; 0.2337 0.0100 0.2456; 0.2325 0.0102 0.7492; 0.2621 0.2384 0.9931; 0.2328 0.5051 0.7526; 0.2677 0.7454 0.9956; 0.5159 0.0094 0.0019; 0.5140 0.0070 0.4947; 0.7372 0.0118 0.2486; 0.7334 0.5107 0.2511; 0.7321 0.5046 0.7491; 0.7636 0.7417 0.4987", "W": "0.2326 0.5123 0.2499; 0.4855 0.7372 0.7460", "O": "0.1373 0.1581 0.1314; 0.1207 0.1445 0.3763; 0.1319 0.1439 0.6219; 0.1279 0.1555 0.8665; 0.0723 0.4238 0.1944; 0.1899 0.4163 0.4172; 0.0680 0.4083 0.6773; 0.1845 0.4150 0.9348; 0.1469 0.6394 0.1343; 0.1153 0.6430 0.3752; 0.1373 0.6401 0.6246; 0.1133 0.6431 0.8791; 0.0759 0.9037 0.1953; 0.1875 0.9104 0.4363; 0.0700 0.9060 0.6755; 0.1935 0.9062 0.9217; 0.3839 0.1206 0.1251; 0.3690 0.0942 0.3735; 0.3830 0.1048 0.6235; 0.3705 0.1017 0.8749; 0.3103 0.3639 0.1887; 0.4287 0.3228 0.4244; 0.3183 0.3426 0.6742; 0.4294 0.3416 0.9288; 0.3806 0.5994 0.1290; 0.3481 0.6088 0.3650; 0.3889 0.6195 0.6359; 0.3707 0.6099 0.8726; 0.3285 0.8477 0.1662; 0.4349 0.8322 0.4307; 0.3256 0.8366 0.6856; 0.4434 0.8340 0.9146; 0.6335 0.1461 0.1248; 0.6178 0.1433 0.3743; 0.6336 0.1347 0.6266; 0.6142 0.1460 0.8770; 0.5641 0.4086 0.1776; 0.6929 0.4003 0.4186; 0.5724 0.4030 0.6956; 0.6840 0.4151 0.9368; 0.6301 0.6447 0.1194; 0.6243 0.6545 0.3690; 0.6269 0.6572 0.6360; 0.6062 0.6501 0.8696; 0.5680 0.9105 0.1829; 0.6838 0.9139 0.4360; 0.5587 0.8940 0.6902; 0.6849 0.9146 0.9343; 0.8754 0.1159 0.1321; 0.8698 0.1069 0.3779; 0.8864 0.1020 0.6260; 0.8593 0.1177 0.8694; 0.8276 0.3531 0.1717; 0.9402 0.3373 0.4350; 0.8190 0.3391 0.6776; 0.9377 0.3403 0.9286; 0.8884 0.6147 0.1253; 0.8695 0.6034 0.3764; 0.8811 0.6048 0.6242; 0.8604 0.5997 0.8772; 0.8185 0.8426 0.1791; 0.9324 0.8403 0.4311; 0.8129 0.8430 0.6794; 0.9260 0.8308 0.9210"}}, "notes_on_the_results": {"doubts": ["The cell that is listed as tetragonal is so only on average. It has distorted with the cell's own period, and only 57% of the Hf and Zr that could have eight bonds keep them. An undistorted tetragonal phase would lie higher."]}, "run_times": ["one phase's search with PET-MAD, and its r²SCAN+rVV10 relaxations in our DFT code, 20 runs (96 atoms): 118 to 1,773 s each on 8 vCPUs (AMD EPYC, Intel Xeon).", "tighter r²SCAN+rVV10 relaxations of the phases in our DFT code, 12 runs (96 atoms): 59 to 369 s each on 8 vCPUs (AMD EPYC, Intel Xeon).", "r²SCAN+rVV10 single points in our DFT code, with a search for lower electronic states and Bader charges (96 atoms): 2,963 s on 8 vCPUs (Intel Xeon).", "the phases, bands and saddle relaxed again in r²SCAN, in our DFT code, with steps from PET-MAD (96 atoms): 1,885 s on 8 vCPUs (AMD EPYC).", "tighter r²SCAN relaxations of the phases in our DFT code (96 atoms): 205 s on 8 vCPUs (AMD EPYC).", "r²SCAN single points in our DFT code, with a search for lower electronic states (96 atoms): 550 s on 8 vCPUs (AMD EPYC).", "the phases, bands and saddle relaxed again in PBEsol, in our DFT code, with steps from PET-MAD (96 atoms): 2,438 s on 8 vCPUs (Intel Xeon).", "tighter PBEsol relaxations of the phases in our DFT code (96 atoms): 361 s on 8 vCPUs (Intel Xeon).", "PBEsol single points in our DFT code, with a search for lower electronic states (96 atoms): 248 s on 8 vCPUs (Intel Xeon).", "the phases, bands and saddle relaxed again in LDA, in our DFT code, with steps from PET-MAD (96 atoms): 1,593 s on 8 vCPUs (AMD EPYC).", "tighter LDA relaxations of the phases in our DFT code (96 atoms): 164 s on 8 vCPUs (Intel Xeon).", "LDA single points in our DFT code, with a search for lower electronic states (96 atoms): 172 s on 8 vCPUs (AMD EPYC).", "HSE06 single points in our DFT code, with a search for lower electronic states (96 atoms): 70 s on one H100.", "r²SCAN+rVV10 single points in our DFT code, with a search for lower electronic states, 2 runs (96 atoms): 215 to 256 s each on 8 vCPUs (AMD EPYC, Intel Xeon)."]}